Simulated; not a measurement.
{"formula": "NH4N5", "space_group": "Pcca", "property": "effective masses", "method": {"name": "r²SCAN+rVV10 without spin–orbit coupling or phonons, as the bare bands' conductivity masses, averaged over each edge's carriers at 300 K", "program": "The DFT code and BoltzTraP2 26.3.1", "known_error": "We have no test on crystals of molecules or on bands as narrow as its electrons', whose masses depend strongly on the functional, and whose real carriers often hop as small polarons."}, "notes": ["A carrier's mass is the harmonic mean over directions.", "The distance to the next band is the least at one k-point, among the states within 0.1 eV of the edge.", "A density-of-states mass gives the effective density of states at 300 K, and can lie under the conductivity mass where a band isn't parabolic.", "Values are capped at 50 mₑ. A heavier mass is only rough, and the interpolation's noise can make it far too light.", "Coordinates of k are in the reciprocal axes of the conventional cell.", "The remaining notes are on the crystal's structure and ground state.", "In a crystal of molecules, the gap in r²SCAN+rVV10 was typically 35 to 45% narrower than by G₀W₀ in our tests."], "structure": {"cell": {"a": 9.768, "b": 3.587, "c": 10.274}, "sites": [["N", "4c", 0, 0.4468, 0.25], ["N", "4d", 0.25, 0, 0.1275], ["N", "8f", 0.152, 0.1281, 0.5521], ["N", "8f", 0.1892, 0.0786, 0.43], ["H", "8f", 0.0449, 0.3918, 0.6785], ["H", "8f", 0.0742, 0.2857, 0.2951]], "relaxed_in": "r²SCAN+rVV10", "starting_structure": "a measured one from the Crystallography Open Database"}, "values": {"electron_mass_mₑ": 4.5, "electron_masses_by_direction_mₑ": {"along a": 3.5, "along c": 4.7, "along b": 5.6}, "electron_density_of_states_mass_mₑ": 4.0, "effective_density_of_conduction_states_at_300_K_per_cm3": 2e+20, "conduction_bottom_at": "Γ", "distance_to_the_next_conduction_band_eV": 0.0, "hole_mass_mₑ": 2.3, "hole_masses_by_direction_mₑ": {"along c": 0.81, "along b": 27, "along a": "over 50"}, "hole_density_of_states_mass_mₑ": 9.7, "effective_density_of_valence_states_at_300_K_per_cm3": 7.6e+20, "valence_top_at": "zone-boundary point k = (0.5, 0.5, 0)", "distance_to_the_next_valence_band_eV": 0.0}, "ground_state": {"method": "r²SCAN+rVV10", "program": "dft", "energy_above_hull_meV_per_atom": 213, "magnetic_order": "none"}, "notes_on_the_results": {"notes": ["Holes, whose edge lies at the zone-boundary point k = (0.5, 0.5, 0): 0.81 mₑ along c, 27.3 along b and 62 along a, with a harmonic mean of 2.33. Their density-of-states mass, with all bands and valleys, is 9.72 mₑ. Two bands meet at the edge, to within 5 meV.", "The remaining notes are on the crystal's structure and ground state.", "Its volume ends 7% smaller and its cell's b ends 9% shorter than in the measured structure from which it began. The calculation leaves out thermal and zero-point expansion."]}, "run_times": {"this_property": ["r²SCAN+rVV10 single point with band energies, 5 runs (40 atoms, 32 k-points): from 9 s (bands at 36 k-points) to 92 s (bands at 250 k-points) on 16 vCPUs, summing to 2.8 min.", "r²SCAN+rVV10 single point with band energies (40 atoms, 32 k-points, bands at 1 k-point): 20 s on 4 vCPUs (Intel Xeon).", "BoltzTraP2, band interpolation and Boltzmann transport (40 atoms, 16 bands, 466 irreducible k-points): 7 s on 4 vCPUs (AMD EPYC).", "Together these used 47 vCPU-minutes."]}}